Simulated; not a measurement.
{"formula": "Fe5Ni2Ir", "space_group": "I4/mmm", "property": "Mössbauer parameters", "of": {"nucleus": "193Ir"}, "method": {"name": "r²SCAN", "program": "dft", "known_error": "These runs use the DFT code's usual PAW data, as the ground state did."}, "notes": ["The hyperfine field rests on the calculated magnetic order, leaves out its orbital and dipolar parts, which can be as large, and isn't given as a value. It has hardly been tested at this nucleus, and may be several times off.", "Spin–orbit coupling is left out, which can move the gradients at and beside Ir. In our tests it moved some heavy elements' by next to nothing, and Bi's in Bi₂Se₃ by over half.", "The gradients are those of the magnetic state, whose order, uneven filling of the orbitals or slight distortion can give a site a gradient or an asymmetry that the structure's symmetry forbids.", "The remaining notes are on the crystal's structure and ground state.", "r²SCAN puts the magnetic metals Cr, Fe and Co too low in energy beside many of their compounds, so one that has been made can seem unstable, most of all where that element is among its competing phases.", "The magnetic orders were compared without spin–orbit coupling, which is strong on Ir, and can change which is lowest.", "r²SCAN can give a metal moments that are too large, or that the real one lacks, and can choose the wrong order."], "caution": "The crystal's structure or ground state is in some doubt; see the notes after the results.", "structure": {"cell": {"a": 5.578, "c": 6.261}, "sites": [["Fe", "2a", 0, 0, 0], ["Fe", "8f", 0.25, 0.25, 0.25], ["Ni", "4c", 0, 0.5, 0], ["Ir", "2b", 0, 0, 0.5]], "relaxed_in": "r²SCAN", "starting_structure": "a calculated one from the Alexandria database"}, "values": {"sites": {"Ir": {"isomer_shift_mm_per_s": 1.09, "quadrupole_splitting_mm_per_s": -0.58, "Vzz_1e21_V_per_m2": -3.77, "asymmetry": 0, "Vzz_axis": "along c", "contact_hyperfine_field_T": null}}}, "ground_state": {"method": "r²SCAN", "program": "dft", "energy_above_hull_meV_per_atom": 64, "magnetic_order": "ferromagnetic"}, "notes_on_the_results": {"notes": ["The parameters are for atoms at rest. Velocities are for the γ ray of 73 keV. The splitting has the sign of eQVzz, for the ground level's tabulated quadrupole moment Q of +751 mb (Stone, IAEA, INDC(NDS)-0833, 2021).", "At Ir the calculation gives a contact hyperfine field of −121.7 T, counted as positive along the crystal's net spin moment.", "By Löwdin's projections in the DFT code, Ir's d orbitals hold 8.18 electrons, and dxy + dx²−y² − (dxz + dyz)/2 − dz² is 0.00, with z along the axis of Vzz. These counts move charge from anions to cations, so they compare only between sites with like neighbours, and to about 0.03 electron. A positive imbalance makes Vzz more positive, but uneven p orbitals, which aren't counted, often outweigh it.", "The isomer shift is against Ir metal, from the density at the nucleus by a straight line that is fitted to the measured shifts of 7 sites. So few sites make the known error itself unsure, and five of them are complex ions, which we calculated in salts of our own choice.", "The remaining notes are on the crystal's structure and ground state.", "The crystal's relaxation moved far from the starting structure."]}, "run_times": {"this_property": ["r²SCAN single point with electric field gradients (8 atoms, 16×16×16 k-mesh, spin-polarised): 66 s on 16 vCPUs (Intel Xeon).", "r²SCAN single point with electric field gradients on a coarser k-mesh as a check (8 atoms, 2,000 k-points, spin-polarised): 3.9 min on 4 vCPUs (Intel Xeon).", "r²SCAN single point (8 atoms, 10×10×10 k-mesh, spin-polarised): 1.8 min on 4 vCPUs (Intel Xeon).", "Together these used 40 vCPU-minutes."]}}